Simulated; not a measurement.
{"material": "amorphous SiO₂/largely crystalline HfO₂ with an oxide layer of Ta, at 10.9×10¹⁴ cations/cm²", "family": "thinner and thicker dipole layers between amorphous silica and largely crystalline hafnia", "design": {"dopant": "Ta", "codopant": null, "share": 50, "cations": 12}, "added_cations_1e14_per_cm2": {"Ta": 10.88}, "method": "Learned potentials made this structure. NEP89 quenched the two films, and PET-MAD relaxed them, and then, with every mass set to 25 u, melted the middle of the stack at 5000 K, held it at 3200 K for 4.5 ps, cooled it to 1400 K in 9 ps and then to 100 K, and relaxed it. r²SCAN at 500 eV (PAW, Γ point, dipole correction) then relaxed it for up to 12 steps, towards 0.12 eV/Å. Atoms tagged 0 stayed where the potentials put them, and those tagged 2 moved as one body. The undoped stacks' and crystalline oxides' values were calculated beforehand in the DFT code, with the same PAW files. A threshold shift is the vacuum step of a blank, which is the same stack with a layer of HfO₂, less this stack's. The blank's layer has as many cations as this one. What HSE06 adds to the blank is taken from a blank with eight. No cell was tested for whether bonds still join the silica to the hafnia.", "check_against_measurements": "At this dose the method failed its check. With La, Al and Y, mean shifts from the blank were 0.37 V off, where predicting no shift gives 0.29, though the three came out in the measured order. From the stack with no layer, which wasn't the check's zero, they were 0.20 V off. The measured values were interpolated or scaled from other doses, and the other elements and quantities are unchecked at this one. Measured with Ta alone, in other stacks: about +0.1 V from a cap of unknown dose (Sato et al., VLSI Symposium 2008).", "limits": "There is no silicon channel, gate metal or fixed charge, and the layer was put at the interface by hand. The potentials have no explicit long-range electrostatics. PET-MAD's energies favour large dipoles more than r²SCAN's do, so it probably exaggerates differences between layers. The slab's free faces can set its gap. The melt's height is fixed by an assumed volume for each oxide, which the added thickness mostly repeats.", "note": "This is one small glass. Its step scatters from glass to glass by 0.6 to 1.2 V, depending on the layer, so only the mean of many is a prediction. A state's shares are as the DFT code divides it among the atoms, and another division would give other shares.", "zero_of_the_shifts": "The blank only adds HfO₂ to HfO₂, which should shift nothing, yet its vacuum step lies 0.41 ± 0.05 V from that of the stack with no layer, for an unknown cause. So the zero of these shifts is unsure by about that much, and those from the blank were mostly more negative than the measured ones. This layer's mean shift is negative from the blank and positive from the stack with no layer, so the calculation doesn't show which way it moves a threshold.", "threshold_shift_of_all_cells_V": {"mean": -0.365, "standard_error": 0.061, "cells": 128, "mean_from_the_stack_with_no_layer": 0.045}, "r2SCAN": {"vacuum_step_hafnia_less_silica_eV": -1.29, "slab_gap_eV": 3.242, "highest_filled_state_shares": {"O": 0.96, "Si": 0.0, "Hf": 0.04, "Ta": 0.0}, "lowest_empty_state_shares": {"O": 0.32, "Si": 0.0, "Hf": 0.07, "Ta": 0.61}, "threshold_shift_V": -0.503, "largest_force_left_eV_per_angstrom": 0.426, "dopants": {"Ta": {"effective_coordination_number": 5.04, "oxygen_bond_angstrom": 1.936, "share_of_its_oxygens_on_Si": 0.18, "share_of_its_oxygens_on_Hf": 0.5}}, "Si_O_Si_bridges": 44, "oxygens_on_one_Si": 8, "O_O_bonds": 0}, "structure_from_the_learned_potentials": {"cell_angstrom": [10.5, 10.5, 31.0], "elements": "O O O O O O Si Si Si O O O Si O Si Si Si Si O O O O O Si O O O Si O O Si O O O Si O O O Si O O Si O O O O O Si Si O Si O O O O O Si O O Si O Si O Si Si Si O O Si O O O O Hf Hf O Hf Hf O O Hf O O O Hf O O O O O O O Hf O Hf O O O O O Hf Hf O O O Hf Hf Hf O Hf O Hf O O O Hf O Hf O O O O O Hf O O O O O Hf O O Hf O Hf O O O Hf O O Hf Hf O O O Ta O O O O O Ta O Ta O O O O Ta Ta O Ta O Ta O O Ta O Ta O O O O O Ta O O O O O Ta O O Ta O", "tags": "110011000000110100011000011101011011011011000001000010111000010101010111122221121222212121222121212221222112111121121212212111122212111111112212111111111111111111111111111111111111111111", "positions_angstrom": [[8.763, 6.571, 12.531], [3.024, 5.323, 10.349], [2.245, 6.961, 5.792], [9.739, 0.756, 5.006], [9.788, 2.849, 9.495], [6.624, 10.274, 10.249], [4.377, 3.445, 6.574], [8.325, 4.834, 6.354], [2.793, 5.748, 6.721], [3.972, 4.904, 5.942], [1.731, 2.239, 8.644], [9.006, 8.667, 5.334], [4.224, 0.761, 11.533], [4.501, 9.775, 12.101], [6.05, 4.673, 8.582], [6.943, 0.781, 11.509], [5.438, 9.182, 6.41], [8.047, 7.608, 6.131], [8.058, 1.578, 6.777], [3.036, 1.424, 12.435], [3.858, 7.746, 10.482], [2.16, 9.079, 7.543], [0.265, 2.458, 6.582], [9.608, 6.411, 8.365], [4.755, 3.789, 8.134], [7.146, 3.853, 9.532], [3.683, 7.699, 13.246], [0.687, 9.909, 11.136], [3.973, 8.956, 5.735], [6.825, 4.522, 14.19], [6.451, 1.424, 6.654], [0.601, 5.906, 11.42], [0.137, 8.219, 14.583], [10.213, 9.863, 7.213], [9.499, 5.742, 11.353], [1.394, 3.442, 11.006], [1.187, 9.284, 5.135], [5.476, 5.944, 9.39], [1.878, 4.917, 11.397], [9.506, 5.06, 7.467], [9.133, 6.235, 9.874], [10.234, 9.626, 13.87], [5.422, 9.258, 8.053], [1.712, 4.614, 7.192], [3.032, 2.526, 6.46], [6.487, 8.022, 6.004], [5.645, 2.652, 5.942], [3.915, 6.418, 9.557], [9.346, 2.083, 5.916], [3.34, 6.514, 8.033], [2.411, 8.58, 6.007], [6.914, 4.845, 7.201], [2.467, 2.553, 18.451], [8.411, 7.38, 7.74], [0.367, 9.323, 9.681], [8.938, 9.915, 14.892], [0.778, 2.357, 9.977], [0.404, 7.352, 8.136], [8.251, 6.157, 5.417], [1.647, 2.975, 7.215], [6.047, 0.08, 5.851], [3.5, 8.522, 11.884], [5.942, 1.275, 8.187], [8.415, 3.212, 10.331], [10.173, 9.781, 5.592], [5.484, 0.021, 9.104], [8.738, 3.546, 5.432], [4.106, 0.492, 9.901], [0.667, 8.96, 8.157], [8.066, 1.832, 11.065], [2.03, 9.2, 11.685], [6.398, 7.131, 13.932], [7.977, 3.757, 21.166], [2.101, 4.469, 24.462], [9.098, 4.463, 24.468], [0.349, 0.328, 24.17], [0.354, 7.052, 25.563], [2.105, 8.581, 20.837], [5.778, 0.478, 22.34], [7.352, 5.578, 24.183], [7.109, 6.768, 17.66], [7.352, 0.329, 24.177], [5.603, 5.909, 25.994], [0.333, 3.049, 23.979], [3.85, 1.8, 25.563], [8.337, 7.104, 15.773], [2.099, 0.66, 25.98], [6.95, 4.971, 16.886], [5.598, 3.097, 25.948], [3.556, 4.695, 20.154], [2.109, 8.352, 25.926], [3.868, 8.302, 23.975], [0.345, 1.801, 25.562], [0.608, 9.853, 20.08], [3.859, 7.055, 25.562], [0.185, 7.464, 20.708], [9.105, 8.35, 25.94], [8.478, 2.876, 15.921], [2.105, 5.913, 25.986], [2.092, 3.099, 25.929], [5.604, 9.714, 24.458], [0.516, 5.92, 21.9], [9.101, 0.654, 25.988], [3.854, 0.329, 24.168], [5.609, 8.351, 25.938], [7.213, 2.011, 22.173], [5.862, 8.235, 20.531], [5.604, 4.464, 24.471], [5.84, 7.653, 16.491], [2.106, 3.321, 20.27], [2.045, 4.467, 22.305], [9.156, 8.85, 20.164], [5.596, 0.654, 25.986], [7.782, 7.48, 21.034], [4.112, 9.28, 20.767], [7.348, 1.801, 25.57], [8.771, 8.005, 18.125], [9.1, 9.714, 24.461], [9.062, 5.612, 22.432], [9.107, 5.907, 25.992], [3.858, 3.05, 23.982], [6.41, 1.799, 20.291], [3.856, 5.576, 24.178], [4.658, 0.754, 20.733], [6.368, 1.828, 14.64], [3.16, 1.92, 21.139], [0.226, 4.561, 20.379], [9.092, 3.098, 25.946], [7.346, 3.047, 23.985], [2.102, 9.718, 24.455], [9.351, 9.632, 22.033], [0.35, 5.575, 24.177], [3.921, 5.433, 21.872], [1.875, 9.957, 22.324], [0.208, 0.587, 21.832], [9.054, 1.613, 22.286], [5.712, 7.131, 19.033], [9.086, 0.181, 18.964], [3.832, 1.554, 17.402], [5.779, 4.377, 22.306], [0.348, 8.3, 23.977], [7.356, 7.054, 25.57], [0.587, 0.88, 18.439], [7.358, 8.299, 23.98], [2.444, 6.908, 21.886], [2.427, 5.018, 12.91], [6.726, 3.442, 15.784], [5.566, 6.696, 21.817], [3.297, 8.448, 16.049], [0.245, 2.092, 16.95], [7.18, 0.355, 16.845], [7.844, 5.506, 19.539], [9.062, 4.05, 19.386], [0.78, 7.263, 16.985], [7.256, 0.822, 18.669], [3.562, 3.123, 14.663], [2.456, 10.481, 18.146], [5.506, 9.617, 14.764], [0.768, 1.003, 10.86], [7.347, 5.594, 21.567], [2.133, 8.684, 17.411], [9.786, 4.542, 17.732], [2.238, 1.583, 14.174], [10.035, 9.579, 12.254], [4.852, 7.736, 14.887], [5.091, 0.582, 18.644], [5.328, 2.768, 16.922], [10.312, 3.697, 15.985], [8.215, 2.541, 18.672], [7.022, 0.137, 14.784], [7.378, 0.049, 12.878], [0.337, 9.72, 17.099], [0.939, 2.928, 14.435], [1.482, 4.773, 16.1], [8.914, 4.242, 11.492], [2.761, 4.754, 14.732], [5.565, 1.631, 11.764], [2.62, 7.878, 18.979], [9.488, 4.983, 14.773], [4.1, 5.902, 15.237], [7.082, 9.711, 19.863], [7.97, 6.03, 14.157], [3.068, 0.867, 15.671], [0.44, 1.954, 20.215], [9.835, 8.213, 16.386], [0.919, 0.22, 14.077]]}, "structure_after_r2SCAN": {"cell_angstrom": [10.5, 10.5, 31.0], "elements": "O O O O O O Si Si Si O O O Si O Si Si Si Si O O O O O Si O O O Si O O Si O O O Si O O O Si O O Si O O O O O Si Si O Si O O O O O Si O O Si O Si O Si Si Si O O Si O O O O Hf Hf O Hf Hf O O Hf O O O Hf O O O O O O O Hf O Hf O O O O O Hf Hf O O O Hf Hf Hf O Hf O Hf O O O Hf O Hf O O O O O Hf O O O O O Hf O O Hf O Hf O O O Hf O O Hf Hf O O O Ta O O O O O Ta O Ta O O O O Ta Ta O Ta O Ta O O Ta O Ta O O O O O Ta O O O O O Ta O O Ta O", "tags": "110011000000110100011000011101011011011011000001000010111000010101010111122221121222212121222121212221222112111121121212212111122212111111112212111111111111111111111111111111111111111111", "positions_angstrom": [[8.759, 6.52, 12.514], [3.031, 5.365, 10.375], [2.245, 6.961, 5.792], [9.739, 0.756, 5.006], [9.808, 2.864, 9.45], [6.647, 10.243, 10.202], [4.377, 3.445, 6.574], [8.325, 4.834, 6.354], [2.793, 5.748, 6.721], [3.972, 4.904, 5.942], [1.731, 2.239, 8.644], [9.006, 8.667, 5.334], [4.277, 0.742, 11.506], [4.507, 9.755, 12.08], [6.05, 4.673, 8.582], [6.999, 0.762, 11.43], [5.438, 9.182, 6.41], [8.047, 7.608, 6.131], [8.058, 1.578, 6.777], [3.11, 1.438, 12.419], [3.857, 7.801, 10.392], [2.16, 9.079, 7.543], [0.265, 2.458, 6.582], [9.608, 6.411, 8.365], [4.755, 3.789, 8.134], [7.16, 3.871, 9.531], [3.682, 7.598, 13.118], [0.705, 9.922, 11.098], [3.973, 8.956, 5.735], [6.914, 4.172, 13.902], [6.451, 1.424, 6.654], [0.672, 5.84, 11.62], [0.27, 8.176, 14.415], [10.213, 9.863, 7.213], [9.582, 5.704, 11.392], [1.418, 3.445, 10.971], [1.187, 9.284, 5.135], [5.479, 5.944, 9.389], [1.96, 4.866, 11.459], [9.506, 5.06, 7.467], [9.277, 6.217, 9.904], [10.243, 9.549, 13.749], [5.422, 9.258, 8.053], [1.712, 4.614, 7.192], [3.032, 2.526, 6.46], [6.487, 8.022, 6.004], [5.645, 2.652, 5.942], [3.921, 6.427, 9.546], [9.346, 2.083, 5.916], [3.34, 6.514, 8.033], [2.411, 8.58, 6.007], [6.914, 4.845, 7.201], [2.667, 2.569, 18.11], [8.411, 7.38, 7.74], [0.372, 9.34, 9.66], [8.945, 9.732, 14.767], [0.782, 2.366, 9.965], [0.404, 7.352, 8.136], [8.251, 6.157, 5.417], [1.647, 2.975, 7.215], [6.047, 0.08, 5.851], [3.506, 8.512, 11.819], [5.942, 1.275, 8.187], [8.442, 3.22, 10.296], [10.173, 9.781, 5.592], [5.491, 0.014, 9.086], [8.738, 3.546, 5.432], [4.12, 0.483, 9.887], [0.667, 8.96, 8.157], [8.105, 1.819, 10.986], [2.041, 9.219, 11.669], [6.333, 6.809, 13.762], [8.098, 3.694, 20.895], [2.23, 4.451, 24.113], [9.227, 4.445, 24.119], [0.478, 0.31, 23.821], [0.483, 7.035, 25.214], [2.171, 8.558, 20.551], [5.878, 0.342, 22.009], [7.481, 5.56, 23.834], [7.2, 6.614, 17.425], [7.481, 0.311, 23.828], [5.732, 5.891, 25.645], [0.462, 3.032, 23.63], [3.979, 1.782, 25.214], [8.417, 6.945, 15.557], [2.228, 0.642, 25.631], [7.018, 4.894, 16.418], [5.727, 3.079, 25.598], [3.706, 4.662, 19.823], [2.238, 8.335, 25.577], [3.997, 8.284, 23.626], [0.474, 1.783, 25.213], [0.671, 9.863, 19.8], [3.988, 7.037, 25.213], [0.259, 7.47, 20.432], [9.234, 8.332, 25.591], [8.578, 2.634, 15.665], [2.234, 5.895, 25.637], [2.222, 3.081, 25.58], [5.734, 9.696, 24.109], [0.64, 5.9, 21.568], [9.23, 0.637, 25.639], [3.983, 0.311, 23.819], [5.738, 8.333, 25.589], [7.3, 1.911, 21.884], [5.934, 8.198, 20.242], [5.733, 4.446, 24.122], [5.92, 7.538, 16.304], [2.236, 3.323, 19.898], [2.177, 4.436, 21.966], [9.212, 8.853, 19.885], [5.725, 0.636, 25.637], [7.876, 7.442, 20.726], [4.173, 9.215, 20.468], [7.477, 1.783, 25.221], [8.787, 7.926, 17.901], [9.229, 9.696, 24.112], [9.186, 5.573, 22.088], [9.236, 5.889, 25.643], [3.987, 3.032, 23.633], [6.416, 1.786, 20.023], [3.985, 5.559, 23.829], [4.676, 0.693, 20.449], [6.211, 1.61, 14.556], [3.144, 1.848, 20.814], [0.38, 4.577, 20.04], [9.221, 3.08, 25.597], [7.475, 3.03, 23.636], [2.232, 9.701, 24.106], [9.448, 9.647, 21.745], [0.48, 5.557, 23.828], [4.038, 5.405, 21.545], [1.994, 9.965, 21.995], [0.328, 0.603, 21.509], [9.154, 1.596, 21.946], [5.81, 7.027, 18.794], [9.105, 0.142, 18.683], [3.94, 1.499, 17.051], [5.889, 4.354, 21.962], [0.477, 8.282, 23.628], [7.486, 7.037, 25.22], [0.581, 0.803, 18.147], [7.487, 8.281, 23.631], [2.55, 6.876, 21.552], [2.669, 4.778, 12.904], [6.844, 3.188, 15.584], [5.679, 6.687, 21.551], [3.336, 8.272, 15.837], [0.407, 1.992, 16.608], [7.206, 0.119, 16.63], [7.936, 5.398, 19.257], [9.174, 3.91, 19.195], [0.818, 7.202, 16.801], [7.22, 0.807, 18.394], [3.608, 2.861, 15.158], [2.478, 10.47, 17.864], [5.594, 9.364, 14.525], [0.778, 1.017, 10.859], [7.452, 5.578, 21.263], [2.161, 8.64, 17.16], [9.785, 4.453, 17.471], [2.284, 1.42, 14.123], [10.021, 9.536, 12.148], [4.859, 7.525, 14.75], [5.078, 0.447, 18.415], [5.781, 2.441, 17.03], [10.373, 3.645, 15.797], [8.31, 2.457, 18.428], [7.023, -0.037, 14.636], [7.477, 0.007, 12.762], [0.349, 9.635, 16.877], [1.171, 2.953, 14.292], [1.476, 4.8, 15.988], [8.97, 4.21, 11.475], [2.834, 4.507, 14.761], [5.623, 1.6, 11.721], [2.665, 7.84, 18.712], [9.526, 4.766, 14.524], [4.157, 5.712, 15.178], [7.131, 9.7, 19.597], [7.906, 5.778, 14.035], [3.206, 0.488, 15.414], [0.459, 2.008, 19.852], [9.855, 8.106, 16.177], [0.833, 0.249, 13.957]]}, "run_times": ["melt and quench of 2 cells with the learned potential PET-MAD, 64 runs (186 atoms): 2,757 to 5,511 s each on 4 vCPUs (AMD EPYC, Intel Xeon).", "r²SCAN relaxation, 128 runs (186 atoms): 140 to 1,916 s each on 16 vCPUs (AMD EPYC, Intel Xeon).", "HSE06 single point, 4 runs (186 atoms): 699 to 1,373 s each on 16 vCPUs (AMD EPYC, Intel Xeon)."]}